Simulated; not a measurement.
{"formula": "LiNpSnCl6", "space_group": "P-31c", "property": "refractive index and optical absorption", "method": {"name": "r²SCAN+rVV10 by independent particles, moved to HSE06's gap, without excitons, local fields, phonons or spin–orbit coupling", "program": "dft", "known_error": "We have no test on magnets, and in our tests on 54 other crystals with direct gaps over 1.2 eV, it missed the refractive index measured below the gap by 3% on average."}, "notes": ["Spin–orbit coupling, which is left out, splits a partly filled f shell, and may change the gap and this spectrum markedly.", "The onsets share the error of HSE06's gap. We have no test on such magnets, and in our tests on four magnetic dioxides of actinides HSE06 missed the measured gap by 0.3 eV on average.", "The remaining notes are on the crystal's structure and ground state.", "A partly filled 5f shell has several states in r²SCAN, and a calculation can end in one that is up to 0.1 eV per atom above the lowest, with another gap and another ranking of the magnetic orders.", "The ground state's moments on neptunium are the spins alone, without the orbital moments that spin–orbit coupling brings. The real moments on neptunium, and their order, may be quite different, or they may vanish.", "r²SCAN puts the filled 5f levels of neptunium too high and the empty ones too low, so the real gap may be much wider than r²SCAN's, as it was by 1.5 to 2 eV in our tests of three dioxides.", "With spin–orbit coupling a gap in r²SCAN+rVV10 is usually too narrow, so it needn't be nearer the real one than the gap without.", "r²SCAN+rVV10 can choose the wrong magnetic order, or give one to a crystal that really has none."], "caution": "The crystal's structure or ground state is in some doubt; see the notes after the results.", "values": {"refractive_index_at_long_wavelengths": 1.89, "electronic_permittivity": 3.56, "refractive_index_at_589_nm": 1.94, "refractive_index_at_589_nm_by_polarisation": {"across c": 1.94, "along c": 1.92}, "birefringence_at_long_wavelengths": 0.043, "birefringence_at_589_nm": 0.052, "abbe_number": 25, "onset_of_direct_absorption_at_1_per_μm_eV": 3.53, "onset_above_band_gap_eV": 0.11, "onset_of_direct_absorption_at_10_per_μm_eV": 4.3, "direct_absorption_at_589_nm_per_μm": 0, "efficiency_of_an_ideal_solar_cell_0.5_μm_thick_by_direct_absorption_percent": 0.9}, "structure": {"cell": {"a": 6.757, "c": 12.224}, "sites": [["Li", "2c", "1/3", "2/3", 0.25], ["Np", "2d", "2/3", "1/3", 0.25], ["Sn", "2b", 0, 0, 0], ["Cl", "12i", 0.0201, 0.3596, 0.1286]], "relaxed_in": "r²SCAN+rVV10", "starting_structure": "a calculated one from the Alexandria database"}, "ground_state": {"method": "r²SCAN+rVV10", "program": "dft", "energy_above_hull_meV_per_atom": 82, "magnetic_order": "ferromagnetic", "kind_of_order_is_decided_in_this_method": false}, "notes_on_the_results": {"notes": ["Every transition is moved up by 1.64 eV, which makes the least direct gap 3.47 eV, as in HSE06. The band gap in HSE06 is 3.42 eV, and without phonons nothing is absorbed between the two.", "The transition across r²SCAN+rVV10's least direct gap, at M, is forbidden or nearly so: its Kane energy 2|p|²/m is under 0.01 eV. The first transition at that point whose mean Kane energy is 1 eV or more lies 2.32 eV higher.", "Some polarisation reaches 1 per μm at 3.48 eV, and at 3.77 eV all of them do, a spread of 0.30 eV. By axis, it is first reached at 3.53 eV across c and 3.49 eV along c. In between, the strongest absorption falls back to 1.6 per μm, at 3.62 eV.", "Up to 10 eV, the mean ε₂, smoothed by 0.1 eV, has peaks of 1.2 at 4.5 eV, 5.0 at 6.0 eV and 5.4 at 7.8 eV.", "The mean indices, the absorption, its onsets and the efficiency are from n and k averaged over the three principal polarisations, whose permittivities are the eigenvalues of the complex tensor. The electronic permittivity is the mean of those eigenvalues in the static limit, and so needn't be the mean index squared. At 589 nm the three polarisations have indices of 1.92, 1.92 and 1.97. The calculated state has less symmetry than the space group, so the principal polarisations aren't those that the space group singles out, and this spectrum is that of one domain. A figure across c is from ε averaged over that plane.", "A first run for the spectrum, which isn't listed, settled in another electronic state. It was repeated from the ground state's saved density, and its time includes finding that density again. That density is from an SCF without the optical output, with a smearing of 0.05 eV, starting moments of up to 3.68 μB (the ground state's reach 3.68) and the setting mixing: {negative_modes: turned}. The listed iterations are the optical run's alone. The same happened to the run for the transitions at the least direct gap. In a magnet one shift for all transitions is crude, and those within an ion's own shell, which colour many such crystals, are missing. Its magnetic order, with its orbitals, has less symmetry than the given structure, and so adds to any difference between polarisations. Domains, or warmth, would average that part out. With Np, spin–orbit coupling could lower the edge by anything from almost nothing to about 1.2 eV, and no value from this spectrum is corrected for that. If p, d or f levels of Np form a band edge, spin–orbit coupling mixes them, which can brighten a weak or forbidden transition, though not one that parity forbids, and can shrink the spread between polarisations. r²SCAN+rVV10 misplaces the f levels of Np, so the transitions from or to them are unreliable.", "The order of its orbitals, or a slight distortion, splits polarisations that the given structure makes alike, so the spread of the onsets is unsure, and the birefringence may owe something to that order.", "The remaining notes are on the crystal's structure and ground state.", "The magnetic order is undecided, since the lowest states are too close to rank with confidence.", "The gap depends on the order: in r²SCAN+rVV10 and on the same k-points, another state, with opposed spins and no net moment, has a gap that is 0.07 eV wider.", "A distortion to a lower symmetry strains the crystal by up to 0.9% and shifts atoms by up to 0.03 Å, which is averaged out in the structure that is given."]}, "run_times": {"this_property": ["HSE06 single point with band energies, 2 runs (18 atoms, 18 k-points, bands at 6 k-points, spin-polarised): 3.4 to 4.8 min each on 16 vCPUs (AMD EPYC).", "PBEsol+U single point, 2 runs (18 atoms, 9 k-points, spin-polarised): 17 s to 3.4 min each on 4 vCPUs (Intel Xeon).", "PBEsol+U search for the lowest filling of the orbitals (18 atoms, 9 k-points, spin-polarised, light settings): 3.5 min on 4 vCPUs (Intel Xeon).", "r²SCAN+rVV10 single point with independent-particle optics, 2 runs (18 atoms, 96 k-points, spin-polarised): 7.5 min (1 k-point for the optics, 57 empty bands) and 14 min (111 empty bands, k·p interpolation between the k-points) on 16 vCPUs (Intel Xeon).", "Together these used 8.3 vCPU-hours."]}}